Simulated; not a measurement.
{"series": "Responses to fields and strains: HfO2 with n Ca on cation sites and n anion vacancies, in a cell of 32 formula units, as a (111) film at -2% strain", "what_changes": "the number n", "about": "These values are gathered from the members' own records, and the series may have further members that aren't given here. A pair of members is compared in the methods that have both. The methods disagree on it if two put it in opposite orders, each by more than any stated margin, and it's otherwise too close to tell if one is within that margin. Signs are counted likewise. A percentage is null where the mean size is within the margin. Agreement between methods doesn't show that they're right.", "quantities": [{"quantity": "the polar phase's static permittivity normal to the film", "methods_and_checks": ["DFT, for one domain at 0 K, from structures that the learned potential PET-MAD proposed. Each functional has its own relaxations. Against measurements, the static permittivity of stress-free cells in r²SCAN+rVV10 had errors of −31 to +145% (8 values) in HfO2 and its alloys and −11 to +27% (6 values) in ZrO2 and its alloys."], "members": [{"member": "n = 0 (Hf32O64)", "r²SCAN+rVV10": 21.3, "r²SCAN": 21.9, "PBEsol": 22.6, "LDA": 21.4}, {"member": "n = 1 (Hf31CaO63)", "r²SCAN+rVV10": 21.7, "r²SCAN": 22.5, "PBEsol": 23.1, "LDA": 21.8}, {"member": "n = 2 (Hf30Ca2O62)", "r²SCAN+rVV10": 21.7, "r²SCAN": 22.7, "PBEsol": 23.2, "LDA": 21.8}], "agreement": {"margin": 0.2, "all methods": {"on_each_member's_sign": {"agree": 3, "disagree": 0}, "on_each_pair's_order": {"agree": 2, "disagree": 0, "too_close_to_tell": 1}}, "r²SCAN against r²SCAN+rVV10": {"on_each_member's_sign": {"agree": 3, "disagree": 0}, "on_each_pair's_order": {"agree": 2, "disagree": 0, "too_close_to_tell": 1}, "mean_difference": 0.8, "mean_absolute_difference_in_changes_between_members_as_percent_of_their_mean_size": 100.0}, "PBEsol against r²SCAN+rVV10": {"on_each_member's_sign": {"agree": 3, "disagree": 0}, "on_each_pair's_order": {"agree": 2, "disagree": 0, "too_close_to_tell": 1}, "mean_difference": 1.4, "mean_absolute_difference_as_percent_of_the_mean_size": 6.5, "mean_absolute_difference_in_changes_between_members_as_percent_of_their_mean_size": 50.0}, "LDA against r²SCAN+rVV10": {"on_each_member's_sign": {"agree": 3, "disagree": 0}, "on_each_pair's_order": {"agree": 2, "disagree": 0, "too_close_to_tell": 1}, "mean_difference": 0.1, "mean_absolute_difference_as_percent_of_the_mean_size": 0.5, "mean_absolute_difference_in_changes_between_members_as_percent_of_their_mean_size": 0.0}}}, {"quantity": "the polar phase's e33, in C/m²", "methods_and_checks": ["DFT, for one domain at 0 K, from structures that the learned potential PET-MAD proposed. Each functional has its own relaxations. Signs are for an axis along the polarisation, as counted from the fluorite structure. This quantity wasn't checked against measurements in HfO2 or ZrO2."], "members": [{"member": "n = 0 (Hf32O64)", "r²SCAN+rVV10": -1.75, "r²SCAN": -1.55, "PBEsol": -1.67, "LDA": -1.88}, {"member": "n = 1 (Hf31CaO63)", "r²SCAN+rVV10": -1.69, "r²SCAN": -1.47, "PBEsol": -1.59, "LDA": -1.82}, {"member": "n = 2 (Hf30Ca2O62)", "r²SCAN": -1.39, "PBEsol": -1.5, "LDA": -1.73}]}, {"quantity": "the polar phase's d33 with its plane clamped, in pm/V", "methods_and_checks": ["DFT, for one domain at 0 K, from structures that the learned potential PET-MAD proposed. Each functional has its own relaxations. Signs are for an axis along the polarisation, as counted from the fluorite structure. This quantity wasn't checked against measurements in HfO2 or ZrO2."], "members": [{"member": "n = 0 (Hf32O64)", "r²SCAN+rVV10": -2.49, "r²SCAN": -2.71, "PBEsol": -2.52, "LDA": -2.19}, {"member": "n = 1 (Hf31CaO63)", "r²SCAN+rVV10": -3.05, "r²SCAN": -3.34, "PBEsol": -3.1, "LDA": -2.71}, {"member": "n = 2 (Hf30Ca2O62)", "r²SCAN": -4.31, "PBEsol": -3.84, "LDA": -3.17}]}, {"quantity": "the monoclinic phase's static permittivity normal to the film, with its long axis (when stress-free) at about 55° to the film's normal, its twofold axis at about 55° to the film's normal and the normal within its acute angle", "methods_and_checks": ["DFT, for one domain at 0 K, from structures that the learned potential PET-MAD proposed. Each functional has its own relaxations. Against measurements, the static permittivity of stress-free cells in r²SCAN+rVV10 had errors of −31 to +145% (8 values) in HfO2 and its alloys and −11 to +27% (6 values) in ZrO2 and its alloys."], "members": [{"member": "n = 0 (Hf32O64)", "note": "In every method the monoclinic cell lies 29 to 33% of the way from the pure phase to the tetragonal phase, so its permittivity can be far from an undistorted one's.", "r²SCAN+rVV10": 19.1, "r²SCAN": 19.5, "PBEsol": 19.9, "LDA": 19.1}, {"member": "n = 1 (Hf31CaO63)", "note": "In every method the monoclinic cell lies 32 to 39% of the way from the pure phase to the tetragonal phase, so its permittivity can be far from an undistorted one's.", "r²SCAN+rVV10": 19.7, "r²SCAN": 19.7, "PBEsol": 20.3, "LDA": 19.9}], "agreement": {"margin": 0.2, "all methods": {"on_each_member's_sign": {"agree": 2, "disagree": 0}, "on_each_pair's_order": {"agree": 0, "disagree": 0, "too_close_to_tell": 1}}, "r²SCAN against r²SCAN+rVV10": {"on_each_member's_sign": {"agree": 2, "disagree": 0}, "on_each_pair's_order": {"agree": 0, "disagree": 0, "too_close_to_tell": 1}, "mean_difference": 0.2, "mean_absolute_difference_as_percent_of_the_mean_size": 1.0, "mean_absolute_difference_in_changes_between_members_as_percent_of_their_mean_size": 66.7}, "PBEsol against r²SCAN+rVV10": {"on_each_member's_sign": {"agree": 2, "disagree": 0}, "on_each_pair's_order": {"agree": 1, "disagree": 0}, "mean_difference": 0.7, "mean_absolute_difference_as_percent_of_the_mean_size": 3.6, "mean_absolute_difference_in_changes_between_members_as_percent_of_their_mean_size": 33.3}, "LDA against r²SCAN+rVV10": {"on_each_member's_sign": {"agree": 2, "disagree": 0}, "on_each_pair's_order": {"agree": 1, "disagree": 0}, "mean_difference": 0.1, "mean_absolute_difference_as_percent_of_the_mean_size": 0.5, "mean_absolute_difference_in_changes_between_members_as_percent_of_their_mean_size": 33.3}}}, {"quantity": "the tetragonal phase's static permittivity normal to the film, with its fourfold axis at about 55° to the film's normal", "methods_and_checks": ["DFT, for one domain at 0 K, from structures that the learned potential PET-MAD proposed. Each functional has its own relaxations. Against measurements, the static permittivity of stress-free cells in r²SCAN+rVV10 had errors of −31 to +145% (8 values) in HfO2 and its alloys and −11 to +27% (6 values) in ZrO2 and its alloys."], "members": [{"member": "n = 1 (Hf31CaO63)", "note": "In every method the tetragonal cell has distorted with the cell's own period, and only 7 to 22% of the Hf and Zr that could have eight bonds keep them. That can halve its permittivity. The tetragonal phase's atoms moved further after its cell was relaxed, which leaves a stress of 1.3 GPa in PBEsol.", "r²SCAN+rVV10": 36.2, "r²SCAN": 50.2, "LDA": 35.2}, {"member": "n = 2 (Hf30Ca2O62)", "note": "In every method the tetragonal cell has distorted with the cell's own period, and only 22 to 27% of the Hf and Zr that could have eight bonds keep them. That can halve its permittivity.", "r²SCAN+rVV10": 24.1, "r²SCAN": 25.5, "PBEsol": 25.7, "LDA": 24.2}]}]}